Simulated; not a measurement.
{"formula": "NaPbYCl6", "space_group": "P-31c", "property": "refractive index and optical absorption", "method": {"name": "r²SCAN with spin–orbit coupling, by independent particles, with the shift that would give HSE06's gap without the coupling, and without excitons, local fields or phonons", "program": "dft", "known_error": "In our tests it missed 15 measured gaps of compounds of Tl, Pb or Bi by 0.4 eV on average, mostly too low, and eight refractive indices were 4% too high."}, "notes": ["Each transition is smeared by 0.1 eV, which limits how well an onset is placed.", "In our tests on five halides of Tl or Pb, HSE06's gap with the coupling was 0.4 to 1.0 eV narrower than the measured one.", "The remaining notes are on the crystal's structure and ground state.", "The gap of a halide in r²SCAN+rVV10 is typically 25 to 35% too narrow, by our tests.", "With spin–orbit coupling a gap in r²SCAN+rVV10 is usually too narrow, so it needn't be nearer the real one than the gap without."], "structure": {"cell": {"a": 6.906, "c": 12.255}, "sites": [["Na", "2c", "1/3", "2/3", 0.25], ["Pb", "2b", 0, 0, 0], ["Y", "2d", "2/3", "1/3", 0.25], ["Cl", "12i", 0.0121, 0.3576, 0.6283]], "relaxed_in": "r²SCAN+rVV10", "starting_structure": "a calculated one from the Alexandria database"}, "values": {"refractive_index_at_long_wavelengths": 1.85, "electronic_permittivity": 3.41, "refractive_index_at_589_nm": 1.9, "refractive_index_at_589_nm_by_polarisation": {"across c": 1.9, "along c": 1.89}, "birefringence_at_long_wavelengths": 0.017, "birefringence_at_589_nm": 0.017, "abbe_number": 23, "onset_of_direct_absorption_at_1_per_μm_eV": 4.28, "onset_above_band_gap_eV": 0.08, "onset_of_direct_absorption_at_10_per_μm_eV": 4.52, "direct_absorption_at_589_nm_per_μm": 0, "efficiency_of_an_ideal_solar_cell_0.5_μm_thick_by_direct_absorption_percent": 0.0}, "ground_state": {"method": "r²SCAN+rVV10", "program": "dft", "energy_above_hull_meV_per_atom": 26, "magnetic_order": "none"}, "notes_on_the_results": {"notes": ["Every transition is moved up by 0.58 eV, which without the coupling would make the least direct gap 5.18 eV, as in HSE06. The coupling narrows r²SCAN's least direct gap by 0.93 eV, to 3.67 eV, which the shift makes 4.25 eV. It narrows r²SCAN's band gap by 0.74 eV, and the same change turns the 4.93 eV in HSE06 into 4.20 eV.", "The polarisations' onsets lie close together: their spread, from where one reaches 1 per μm to where all do, is 0.01 eV.", "Up to 11 eV, the mean ε₂, smoothed by 0.1 eV, has peaks of 2.7 at 4.8 eV, 4.0 at 5.8 eV, 4.9 at 6.9 eV and 2.5 at 8.7 eV.", "Without the coupling, by the same functional and shift, absorption would reach 1 per μm at 5.18 eV, which is 0.25 eV above its band gap of 4.93 eV; the index at 589 nm would be 1.87; the Abbe number would be 26.7; a film's efficiency would be 0.0%."]}, "run_times": {"this_property": ["r²SCAN single point, 2 runs (18 atoms): 17 s (32 k-points) and 23 s (75 k-points) on 4 vCPUs (Intel Xeon).", "r²SCAN single point with band energies (18 atoms, 32 k-points, bands at 25 k-points): 11 s on 16 vCPUs (Intel Xeon).", "r²SCAN single point with band energies (18 atoms, 32 k-points, bands at 9 k-points): 22 s on 4 vCPUs (Intel Xeon).", "HSE06 single point with band energies (18 atoms, 12 k-points, bands at 4 k-points): 39 s on 16 vCPUs (Intel Xeon).", "r²SCAN+SOC single point with band energies (18 atoms, 32 k-points, with a search for the band edges over many further k-points): 19 s on 16 vCPUs (Intel Xeon).", "r²SCAN+SOC single point with independent-particle optics (18 atoms, 48 k-points, 1,296-point k-mesh for the optics, 352 bands): 21 min on 16 vCPUs (Intel Xeon).", "r²SCAN single point with independent-particle optics (18 atoms, 48 k-points, 1,296-point k-mesh for the optics, 176 bands): 77 s on 16 vCPUs (Intel Xeon).", "r²SCAN single point with independent-particle optics (18 atoms, 48 k-points, 176 bands, k·p interpolation between the k-points): 2.2 min on 4 vCPUs (Intel Xeon).", "Together these used 6.5 vCPU-hours."]}}